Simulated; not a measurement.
{"formula": "Mg2SnGeN4", "space_group": "Pmn2_1", "property": "point defect", "of": {"defect": "Sb on Sn's site"}, "method": {"name": "DD-RSH-CAM supercell at one k-point, with the atoms held where r²SCAN left them after a search in PBEsol, and corrected for its size", "program": "VASP 6.6.1, with our DFT code for the band gap and the permittivities, and pydefect 0.10.1 for the correction", "known_error": "Seventeen donors' levels were 0.19 eV from measured ones on average, but the six deeper than 0.1 eV were 0.4 off and the worst 1.7."}, "notes": ["Charges from +1 to −1 were calculated, in a supercell of 64 atoms whose images lie 10.3 Å apart. There, at one mean-value k-point, away from Γ, VASP relaxed eleven defect structures with PBEsol, and then, with r²SCAN, the best at each charge that the defect held. A relaxation stops, often at its first step in the second functional, once it is predicted to gain under 4 meV more in the first or 8 meV in the second, and that gain is counted. One that runs out of steps may have up to 50 meV left. The size correction (after Kumagai and Oba) uses a static permittivity of 7.9 to 9.9 by axis.", "VASP then ran DD-RSH-CAM on three of the defect's structures and on the perfect cell, with the atoms held. Those are the states that were stable in r²SCAN or might become so, and the hybrid hasn't tested any other charge. The valence-band top is the perfect cell's highest level, moved by r²SCAN's step from its k-point to the true top, and the gap of 3.3 eV is DD-RSH-CAM's by our DFT code. These values leave out spin–orbit coupling, which hardly changes the ground state's gap. DD-RSH-CAM's share of exact exchange falls from 100% at short range to 20% at long range, which is the inverse of the crystal's electronic permittivity, and is half way between at 0.4 Å.", "Only the nearest neighbours are listed, so longer bonds may be left out.", "The remaining notes are on the crystal's structure and ground state.", "The gap in r²SCAN is typically 20 to 30% too narrow, by our tests."], "caution": "Some of these results are doubtful; see the notes after them.", "values": {"host_band_gap_eV": 3.29, "stable_charges": [1, 0], "further_charges_may_be_stable": true, "transition_levels": [{"charges": "+1/0", "above_valence_band_eV": null, "below_conduction_band_eV": null}]}, "structure": {"cell": {"a": 6.532, "b": 5.856, "c": 5.329}, "sites": [["Mg", "4b", 0.249, 0.1658, 0], ["Sn", "2a", 0, 0.3462, 0.4962], ["Ge", "2a", 0, 0.6665, 0.9935], ["N", "2a", 0, 0.364, 0.1066], ["N", "2a", 0, 0.6693, 0.6445], ["N", "4b", 0.2337, 0.824, 0.1063]], "relaxed_in": "r²SCAN", "starting_structure": "a calculated one from the Alexandria database"}, "ground_state": {"method": "r²SCAN", "program": "our DFT code", "energy_above_hull_meV_per_atom": 19, "magnetic_order": "none"}, "notes_on_the_results": {"notes": ["As the Fermi level rises through the gap, the defect's charge goes from +1 to 0. (+1/0) isn't settled: at a charge of 0, the search for a trapped electron found only one that has at most a quarter of its orbital on any one atom, and whose depth this method can't give. It isn't known whether the defect can turn negative.", "Counting from the valence-band top, the study from r²SCAN's energies, in HSE06's gap of 2.7 eV, has (+1/0) not settled.", "At a charge of +1, it has 4 N at 2.00 to 2.03 Å, where Sn had 4 N at 2.05 to 2.09 Å.", "At a charge of −1 the extra electrons spread widely from each of the search's usual starting structures that settled in PBEsol, whose conduction band lies too low. So four distorted starting structures were relaxed again at a k-point where that band lies 0.72 eV higher. The lowest structure that kept those electrons localised was relaxed in r²SCAN at the usual k-point, and kept them there too.", "These further numbers aren't settled. By DD-RSH-CAM's own states, at +1, 0 and −1, (+1/0) lies 0.27 eV inside the conduction band. The energy of an electron in a wide orbital depends on the cell. At its one k-point, the perfect crystal's lowest empty level lies 1.00 eV above the conduction-band bottom, and the electron gains up to 0.38 eV by exchange with itself."]}, "run_times": {"this_property": ["Our DFT code, r²SCAN DFPT permittivity and Born charges with their ground state (16 atoms, 72 k-points, further k-points of its own for the field's response): 41 s on 16 vCPUs (AMD EPYC).", "Our DFT code, RPA@r²SCAN dielectric matrix at one q-point with its ground state (16 atoms, 2 k-points, 850 empty bands, 150 eV screening cutoff): 17 s on 16 vCPUs (AMD EPYC).", "Our DFT code, DD-RSH-CAM single point (16 atoms, 54 k-points): 54 s on 16 vCPUs (Intel Xeon Platinum 8375C).", "Our DFT code, DD-RSH-CAM's screened stand-in single point with band energies (16 atoms, 54 k-points, bands at 2 k-points): 91 s on 16 vCPUs (AMD EPYC).", "Our DFT code, r²SCAN single point (16 atoms, 48 k-points): 11 s on 4 vCPUs (AMD EPYC).", "Our DFT code, HSE06 single point with band energies (16 atoms, 54 k-points, bands at 2 k-points): 1.7 min on 16 vCPUs (AMD EPYC).", "Our DFT code, r²SCAN single point with band energies (16 atoms, 108 k-points, bands at 4 k-points): 14 s on 4 vCPUs (AMD EPYC).", "Our DFT code, r²SCAN DFPT Γ-point phonons, permittivity and Born charges with their ground state (16 atoms, 72 k-points, further k-points of its own for the field's response): 74 s on 16 vCPUs (AMD EPYC).", "pydefect, finite-size charge corrections, 16 runs: 2 to 3 s each on 4 vCPUs (Intel Xeon), summing to 35 s.", "Its runs, timed or not, include those on the perfect crystal, and the semilocal search for the defect's structures."]}}